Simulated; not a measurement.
{"fragment": "Al(Me-amd)", "formula": "AlC4H9N2", "abbreviations": {"Me-amd": "N,N'-dimethylacetamidinate, C4H9N2"}, "face": "RuAl(110)", "about": "Part of a network of reactions for the thermal atomic layer deposition of RuAl on itself. The slab was cut from the crystal at rev-vdW-DF2's lattice (a = 2.993 Å), and is 6.3 Å thick, with its lowest 50% of atoms held and Al and Ru outermost. In rev-vdW-DF2 its surface energy is 42% above that of the lowest face that was tried, (100), at chemical potentials midway between those of the film's equilibria with its two neighbouring solids. In rev-vdW-DF2's tests of this slab with Cl, CO and an adatom, a finer k-mesh than the energies' moved an energy of adsorption by up to 0.007 eV (0.4%), a wider cell (where the site was the same) by 0.01 eV (0.6%), and more held layers by 0.05 eV (2.7%), where the percentages are of those energies' mean size. The clean slab has no moment in rev-vdW-DF2, but r²SCAN+rVV10 has a magnetic state that is 1 meV an atom lower, which isn't used.", "method": "Plane-wave PAW DFT. rev-vdW-DF2 made the structures and vibrations, from starts that learned potentials proposed, and r²SCAN+rVV10, optB88-vdW and RPBE are single points on those structures. optB88-vdW is close kin to rev-vdW-DF2, so their agreement shows little, and RPBE has no dispersion, so it binds large fragments too weakly. A star marks what is adsorbed. Each fragment is alone in its cell on a clean face, where a film that grows is crowded and rough. Energies are electronic, with no zero-point energy unless they say so. The slab is Al32Ru32, with its lowest 32 atoms held, in a cell of 1.01 nm² by 25 Å, with a dipole correction. Its k-mesh is 2×2 shifted for structures and 3×3 for energies, which are extrapolated from a Gaussian smearing of 0.2 eV. Each energy had a search for lower electronic states. rev-vdW-DF2's also tested for a magnet, and the other methods have spin only where it found one. Free molecules and solids were relaxed in rev-vdW-DF2 too, in cells and meshes of their own, and each method has one cutoff for them and the slab. Atoms count as bonded within 1.22 times the sum of their covalent radii plus 0.1 Å, and hollows of different stacking aren't told apart. Wavenumbers are with the slab held still, so by the reduced mass the stretch of a bond to one of its atoms is too low, by up to about half where that atom is much the lighter.", "search": "The learned potential PET-MAD relaxed 112 starts, which were made by docking it at random sites. It then tried 96 changes to the lowest. Another learned potential relaxed 144 more starts. DFT relaxed 5 of the proposed structures.", "known_errors": ["Against 9 binding energies of H, O and small molecules on Ru, Rh and Ir, derived from measurements, the mean absolute error was 0.33 eV (29% of the mean size) in rev-vdW-DF2, 0.49 (43%) in r²SCAN+rVV10, 0.33 (29%) in optB88-vdW and 0.29 (25%) in RPBE. In rev-vdW-DF2, all of them were too strong. RPBE's error is mostly that of NH₃ and two alkanes, which it binds too weakly or not at all. In rev-vdW-DF2, 7 differences between them of over 0.2 eV (0.61 on average) were 25% off, and 100% had the right sign. So rev-vdW-DF2 missed our pass mark (0.2 eV and 25%, with differences under 50% off and 85% right in sign). Trends between faces are barely tested. No measured case had a halogen, a precursor or a large ligand, or was on Mo or a compound.", "In all 26 whole reactions that were checked against tabulated enthalpies (of metal halides, carbonyls and RuO₄), all four methods put the way from the gaseous precursor to the film too far uphill, by a mean 1.6 to 1.9 eV a molecule (47% to 57% of the mean size). Their spread doesn't show this error, and how it's shared among the steps is unknown.", "A random 75 early fragments were searched again, about three times as hard and from another seed. In rev-vdW-DF2 that found a state over 0.1 eV lower (3% of a mean formation energy) in 6 of them, by at most 0.8 eV. The larger ones among them had had about 50 to 65 starts on PET-MAD, where later ones have 112."], "first_starts_that_became_something_else_on_PET-MAD": {"Al* + Me-amd*": 2, "Al(CH3NC(CH3)NCH2)* + H*": 1, "Al(CH3NC(CH3)NCH)* + 2 H*": 1}, "formation_energy_eV": {"reaction": "Al(solid) + 4 CH4(g) + 2 NH3(g) → Al(Me-amd)* + 6.5 H2(g)", "rev-vdW-DF2": 1.69, "r²SCAN+rVV10": 2.12, "optB88-vdW": 1.47, "RPBE": 3.25, "range": "1.78 eV, 83% of their mean size (0.65 eV without RPBE)", "signs": "agree"}, "in_rev-vdW-DF2": {"bonded": "Al to 2 Al and 2 Ru", "bonds_to_the_slab_Å": {"Al1–Ru(s)": [2.49, 2.5], "Al1–Al(s)": [2.87, 2.88]}, "own_bonds_Å": {"Al1–N6": 1.94, "C2–N6": 1.44, "Al1–C7": 2.36, "N6–C7": 1.34, "C7–C8": 1.5, "Al1–N12": 1.93, "C7–N12": 1.34, "N12–C13": 1.44}, "bader_charge_e": 1.11, "bader_charges_e": {"Al1": 1.97, "C2": 0.37, "N6": -1.37, "C7": 0.99, "C8": 0.02, "N12": -1.37, "C13": 0.37}, "work_function_eV": {"clean": 4.91, "with_it": 3.49}, "d_band_centre_of_the_bonded_atoms_when_clean_eV": -0.83, "largest_move_of_a_slab_atom_Å": 0.09, "wavenumbers_cm-1": "13 17 33 60 86 96 98 115 127 152 184 196 252 269 316 502 553 576 582 795 931 1009 1065 1084 1104 1125 1137 1252 1346 1383 1402 1421 1423 1438 1439 1443 1444 1494 1511 2886 2893 2933 2942 2953 2975 2977 3006 3057", "structure_Å": "Al1 0.00 0.00 1.94; C2 -2.05 1.36 4.02; H3 -2.76 0.74 4.59; H4 -2.59 1.76 3.14; H5 -1.75 2.22 4.64; N6 -0.91 0.60 3.54; C7 -0.02 -0.04 4.30; C8 -0.02 -0.09 5.80; H9 -0.84 0.49 6.22; H10 0.94 0.29 6.19; H11 -0.11 -1.14 6.13; N12 0.89 -0.65 3.53; C13 1.99 -1.44 4.02; H14 2.57 -1.81 3.16; H15 2.69 -0.85 4.65; H16 1.66 -2.31 4.60; Al(s) 1.70 -1.20 -0.04; Al(s) -1.70 1.20 -0.04; Ru(s) 0.91 1.29 0.01; Ru(s) -0.91 -1.29 0.01"}, "run_times": ["a search for a fragment's poses with the learned potential PET-MAD (80 atoms): 699 s on 16 vCPUs (AMD EPYC).", "relaxations with a learned potential, and not DFT (80 atoms): 41 s on one shared H100.", "rev-vdW-DF2 relaxation of a slab, 6 runs (64 to 80 atoms): 22 to 207 s each on 16 vCPUs (AMD EPYC, Intel Xeon).", "rev-vdW-DF2 single point on a slab, with a search for lower electronic states, 3 runs (64 to 80 atoms): 15 to 615 s each on 16 vCPUs (AMD EPYC, Intel Xeon).", "r²SCAN+rVV10 single point on a slab, with a search for lower electronic states, 2 runs (64 to 80 atoms): 147 to 202 s each on 16 vCPUs (Intel Xeon).", "optB88-vdW single point on a slab, with a search for lower electronic states, 2 runs (64 to 80 atoms): 29 to 46 s each on 16 vCPUs (AMD EPYC, Intel Xeon).", "RPBE single point on a slab, with a search for lower electronic states, 2 runs (64 to 80 atoms): 24 to 36 s each on 16 vCPUs (AMD EPYC).", "rev-vdW-DF2 force constants of an adsorbate by finite differences in the DFT code, 3 runs (80 atoms): 404 to 459 s each on 16 vCPUs (AMD EPYC)."]}